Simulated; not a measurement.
{"formula": "Ni3(BO3)2", "space_group": "Pnnm", "property": "barrier to an ion's migration", "of": {"ion": "Ni", "charge": 2, "mechanism": "vacancy", "path": "the easiest that leads in all three directions"}, "method": {"name": "r²SCAN+U (U = 2.4 eV on Ni) in a supercell, on paths from nudged elastic bands in the learned potential PET-OMat", "program": "The DFT code, with UPET 0.3.1 and ASE 3.30 for the paths", "known_error": ""}, "notes": ["The barrier is the least energy, above the lowest form of one isolated vacancy, at which the hops that were found join into one network in three directions. The energy to make the vacancy, its binding to other defects, and zero-point motion are left out.", "The potential's own figures and the size corrections come from structures that the learned potential PET-OMat relaxed and DFT didn't. The potential was trained on PBE, and has no notion of charge.", "Each energy has its own size correction, for the strain between the defect and its periodic copies, which the potential finds in a cell of 264 atoms.", "An element's sites are numbered in the order in which the structure lists them.", "The search follows a limited number of forms and hops, and can miss a lower path.", "Fixed settings of the search for hops, unless a run says otherwise: BFGS relaxes the defect's forms to 0.015 eV/Å or for 150 steps, whichever comes first. Each hop is first relaxed halfway along, in up to 5 of the roomiest ways past the atoms in between. Only hops that may bear on a barrier, and a few more, get a band, by one of those ways. Another way gets one only if its middle lies below that band's top, so a lower way can be missed. A band starts with 5 to 9 images between its ends, and has springs of 1 eV/Å² and the improved tangent. FIRE moves it to 0.3 eV/Å or for 25 steps, and then, with its top image climbing and looser limits for the others, to 0.04 eV/Å or for 80 steps. A band that passes a resting place is split there. A top image that hasn't settled is then moved on its own, by BFGS. A hop is given up if its ends relax to other places, if over 0.12 eV/Å is left on its top image, or if an atom jumps over 2.2 Å between images. In a larger cell BFGS relaxes each form and saddle to 0.01 eV/Å or for 110 steps, with a saddle kept from moving along its unstable mode, or along its band if none is found. It counts as lost there if its fastest atom's distance to one of its 4 nearest neighbours changes by over 0.3 Å. Any band still running 120 minutes into the search is stopped, and so is any relaxation at 180 minutes.", "Fixed settings of the denser bands in PET-OMat: up to 12 hops that still have no saddle, and may decide the easiest path or the barrier that was asked for, get such bands from two starts, and keep the lower. Those have 7 to 35 images between their ends, whatever number the run has set, and springs of 5 eV/Å². FIRE moves them whole for up to 250 steps, and only then do their top images climb, by BFGS. They are given up 220 minutes into the search, and in this potential the search's other two limits on time are 180 minutes longer than usual.", "Fixed settings of DFT's correction of a hop: it takes up to 10 quasi-Newton steps, which start from the potential's force constants and move no atom over 0.2 Å. They end once the next is predicted to change the energy by under 0.02 eV, or 0.06 after the last that is allowed, and that change is added. A saddle whose first forces reach 0.15 eV/Å (rms) is also tested by a step off it, if any step is left.", "The remaining notes are on the crystal's structure and ground state.", "In our tests on oxides of divalent Mn or Ni, the gap in r²SCAN with a U was mostly too narrow, by up to 1.8 eV.", "r²SCAN+U can choose the wrong magnetic order, or give one to a crystal that really has none."], "caution": "Some of these results are doubtful; see the notes after them.", "structure": {"cell": {"a": 4.467, "b": 5.408, "c": 8.311}, "sites": [["Ni", "2a", 0, 0, 0], ["Ni", "4f", 0, 0.5, 0.1837], ["B", "4g", 0.4577, 0.254, 0], ["O", "4g", 0.2469, 0.6762, 0], ["O", "8h", 0.2007, 0.7019, 0.3598]], "relaxed_in": "r²SCAN+U (U = 2.4 eV on Ni)", "starting_structure": "a measured one from the Crystallography Open Database"}, "values": {"barrier_in_all_three_directions_eV": 1.93, "hops_calculated_in_DFT": [{"between": "Ni1 and Ni2", "length_Å": 3.45, "direction": "in the ac plane", "saddle_above_the_lowest_form_eV": 1.73}, {"between": "Ni1 and Ni2", "length_Å": 3.11, "direction": "in the bc plane", "saddle_above_the_lowest_form_eV": 1.93}], "neighbours_of_the_moving_ion": {"at_the_limiting_saddle": "3 O at 1.84 to 1.92 Å and 3 B at 2.60 to 2.97 Å", "nearest_other_atom_there": "O at 2.66 Å", "nearest_O_there_had_they_not_moved": "1.52 to 1.95 Å", "nearest_O_when_it_is_on_its_lattice_site": "6 at 2.03 to 2.13 Å"}, "size_correction_in_the_barrier_eV": 0.03, "by_the_learned_potential_alone": {"barrier_in_all_three_directions_eV": 1.96, "energies_along_the_limiting_hop_without_size_correction_eV": [0.0, 0.2, 1.28, 1.93, 1.71, 1.55, 1.74, 1.47, 1.15, 1.06], "limiting_hop_bows_by_Å": 0.7}}, "ground_state": {"method": "r²SCAN+U", "program": "dft", "energy_above_hull_meV_per_atom": 0, "magnetic_order": "antiferromagnetic"}, "notes_on_the_results": {"notes": ["The supercell has 88 atoms and repeats every 8.9 Å, with the crystal's lattice held. The vacancy is made by removing Ni²⁺, against a uniform background charge, so no polaron goes with it.", "As the potential relaxes it, without DFT, the vacancy is lowest at Ni1. It is 1.13 eV higher at Ni2.", "In the potential, and before any correction for the cell's size, the limiting hop has a resting place on the way, 0.38 eV below the saddle.", "The supercell's net moment is 2.0 μB with the vacancy at rest, and 2.0 at the saddle, where the moving Ni has 1.6. Each was started from one pattern of spins, and other states of the spins or orbitals, which weren't searched, could shift the barrier. Hops that differ only in the spins of their two sites count as one, so another of them may be lower.", "On the potential's vacancy and saddle, r²SCAN+U found forces of 0.26 eV/Å (rms). Relaxing them in r²SCAN+U moved atoms by up to 0.10 Å. That took 2 steps for the vacancy and 4 steps for the saddle.", "Of 6 candidate hops, the potential has a finished band for 2. Those with no finished band include one from Ni2 to Ni2, of 3.68 Å, whose roughly relaxed middle lies at 3.04 eV.", "The easiest path, which crosses the crystal along a, takes 1.73 eV, by a calculation that rests partly on structures which only the potential relaxed.", "For such a defect a potential can be much farther from DFT than for a simple ion in a salt. To the potential this lattice is squeezed, with a mean pressure of 3.9 GPa, which can shift its own values. PET-OMat learned the oxides and fluorides of Ni with a Hubbard U. PET-OMat takes no spins as input, and learned mostly from parallel ones.", "In the supercell the potential has 1.85 eV for the saddle that limits its own easiest path, and on the same structures, with no atom moved, a second potential, MACE-MPA-0, has 1.84 eV."]}, "run_times": {"this_property": ["The learned potential PET-OMat, relaxations and nudged elastic bands for a vacancy's hops, then single points of the smaller cell in MACE-MPA-0 (87 atoms, at least 2 paths, minima and saddles relaxed again with 263 atoms): 4.2 min on 16 vCPUs (Intel Xeon).", "The learned potential PET-OMat, finite-difference Hessian to precondition DFT's steps, 3 runs (87 atoms): 74 to 79 s each on 4 vCPUs (AMD EPYC), summing to 3.8 min.", "r²SCAN+U single point, 15 runs (87 atoms, 1 k-point, spin-polarised, charged cell): 33 to 81 s each on 4 vCPUs (AMD EPYC), summing to 16 min.", "Together these used 2.5 vCPU-hours."]}}